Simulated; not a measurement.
{"formula": "CsSc2Cl7", "space_group": "P2_1/m", "property": "orbital make-up of the electronic states", "method": {"name": "r²SCAN+rVV10, with Löwdin's projections of the states", "program": "our DFT code", "known_error": "In our tests on 61 crystals, our DFT code and VASP agreed within 0.05 eV on a centre and 1 point on a share nine times in ten, but another choice of orbitals often changes a share by 10 to 60% of itself, and typically moves a centre by 0.1 eV, or by 0.3 for an early metal's d and 0.7 for a metal's p."}, "notes": ["Our DFT code projects the states on free atoms' orbitals, made orthogonal by Löwdin's method, and our own script averages over energy, so counts and shares are approximate.", "A shell's centre is the mean energy of the middle 80% of its filled states, over all its element's atoms, and its marks are the means around their 10% and 90% points. Its count includes its share of the bonds, so a formally empty shell has one too.", "Energies are from the valence-band top, and states are counted down to −17 eV. A shell may have gaps between its marks, so its centre is a mean and needn't be a level. Weight in a distant band can pull a mark far out, and the centre too.", "The shares of the highest filled and the lowest empty state are means over any states that are degenerate with them. Those within 0.3 eV can differ, since a flatter band nearby can outweigh that state.", "The rest of the states lies in shells that aren't named, such as most elements' outer s, or in no orbital, as between the atoms. Most metals' empty p shells aren't projected on, so their neighbours' counts and shares take in part of that weight.", "The empty d shell of Cs isn't projected on, so the other atoms' shares take in part of that weight.", "The d shell of Sc is wide enough to take in part of the neighbours' states, so its weight in the filled states can be too high.", "These states are calculated without spin–orbit coupling, which would split Cs 5p.", "The remaining notes are on the crystal's structure and ground state.", "The gap of a halide in r²SCAN+rVV10 is typically 25 to 35% too narrow, by our tests."], "values": {"filled_shells": {"Cs 5p": {"electrons_per_atom": 6.0, "centre_eV": -5.74, "lower_mark_eV": -5.8, "upper_mark_eV": -5.5}, "Sc 3d": {"electrons_per_atom": 1.5, "centre_eV": null, "lower_mark_eV": null, "upper_mark_eV": -0.9}, "Cl 3p": {"electrons_per_atom": 5.5, "centre_eV": -1.46, "lower_mark_eV": -2.8, "upper_mark_eV": -0.3}}, "shares_within_0.3_eV_of_the_valence_band_top_percent": {"Cl 3p": 97, "Sc 3d": 3, "the rest": 1}, "shares_within_0.3_eV_of_the_conduction_band_bottom_percent": {"Sc 3d": 86, "Cl 3p": 9, "the rest": 4}, "shares_of_the_highest_filled_state_percent": {"Cl 3p": 96, "Sc 3d": 3, "the rest": 1}, "shares_of_the_lowest_empty_state_percent": {"Sc 3d": 86, "Cl 3p": 8, "the rest": 5}}, "structure": {"cell": {"a": 6.296, "b": 11.974, "c": 7.33, "beta": 90.26}, "sites": [["Cs", "2e", 0.0536, 0.25, 0.3614], ["Sc", "4f", 0.4054, 0.1095, 0.8499], ["Cl", "2e", 0.1023, 0.25, 0.8633], ["Cl", "2e", 0.555, 0.25, 0.085], ["Cl", "2e", 0.5621, 0.25, 0.6304], ["Cl", "4f", 0.2436, 0.0035, 0.6208], ["Cl", "4f", 0.262, 0.499, 0.1135]], "relaxed_in": "r²SCAN+rVV10", "starting_structure": "a calculated one from the Open Quantum Materials Database"}, "ground_state": {"method": "r²SCAN+rVV10", "program": "our DFT code", "energy_above_hull_meV_per_atom": 19, "magnetic_order": "none"}, "notes_on_the_results": {"notes": ["Part of Sc 3d lies far down, among the s bands, which pull its lower mark down to −10.8 eV, and can pull its centre too, which comes out at −2.55 eV, so neither is given as a value.", "The highest energy at which Cs 5p holds most of the states is −5.66 eV, and the next band begins 2.40 eV above that."]}, "run_times": {"this_property": ["Our DFT code, r²SCAN+rVV10 single point with density of states (20 atoms, 48 k-points, 360-point k-mesh for the density of states): 35 s on 16 vCPUs (AMD EPYC)."]}}